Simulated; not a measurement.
{"material": "amorphous Sc₀.₈Er₀.₂O₁.₅ on Si", "family": "amorphous insulators on silicon, germanium and other cubic channels", "design": {"channel": "Si", "host": "Sc", "guest": "Er", "share": 0.2, "nitrogen": 0}, "what": "one cell of amorphous Sc₀.₈Er₀.₂O₁.₅", "formula": "Er8Sc32O60", "method": "Quenched from the melt with the learned potential PET-MAD, which also gave the vibrations, and relaxed with its cell in r²SCAN (our DFT code). The gap with vibrations is from one snapshot, so its difference from the gap at rest is noisy. A gap is at Γ. It passes over one filled level for every 20 anions, and up to as many empty ones that are spread over fewer than ten atoms. Our DFT code is version 0.2.0, and VASP is version 6.6.1, in our patched build r10. PET-MAD gives forces in two ways, as the gradient of its energy and by a quicker direct prediction, which needn't agree with it. This cell was quenched with the gradient, and the glasses in the method's own check against measurements with the direct forces. The optical permittivity is from r²SCAN in VASP.", "check_against_measurements": {"summary": "This method failed its check, against internal photoemission from one group on 12 channels and photoemission from seven groups on silicon. Between channels, a change in the insulator's conduction edge over the channel's valence edge was 0.68 eV off (root mean square), where 0.5 was allowed and predicting no change gives 0.70. A change of insulator was 0.69 eV off for electrons, against 0.64, and 0.87 for holes, against 0.92. Without silica, both were about twice as far off as predicting no change. Against internal photoemission, the conduction edges of insulators other than silica lay 0.5 eV too low on silicon, on average, and 0.5 eV too high on germanium. Barriers for holes were 0.7 eV too high on average, and Al₂O₃'s and HfO₂'s on silicon 0.9 to 2.3 eV too high. Nine of the alloy channels weren't compared, SiGe among them. The channel's gap, which the barrier for electrons subtracts, is unchecked, as are the density, the permittivity and the bonds.", "properties": {}}, "known_limit": "Where our DFT code holds a lanthanide's 4f shell in the core, it uses pslibrary's PAW files with an added f projector. That projector was set by agreement with VASP, so a repeat in VASP isn't wholly independent.", "caveats": ["The learned potential treated Er as Y. DFT has Er with its 4f shell in the core, so the edges leave out any 4f levels.", "By our own rule, a cell is partly crystallised if its cations' strongest Bragg peak is over half a perfect crystal's. Glassy ones have 0.15 to 0.4 of it, and some lie between.", "The hybrid's gaps of these glasses can miss those of real films by about 2 eV either way. Silica's is 9.9 eV against a measured 8.9 (Afanas'ev and Stesmans, 2000)."], "quench_ps": 13.8, "partly_crystallised": false, "density_g_cm3": 4.873, "optical_permittivity_zz": 4.114, "gap_ev": {"r2scan": 4.387, "hse06": 5.608, "dielectric_dependent_pbe0": 6.304, "dielectric_dependent_pbe0_with_vibrations": 5.689}, "cations": {"Er": {"anions_around": 6.625, "median_bond_angstrom": 2.259}, "Sc": {"anions_around": 5.781, "median_bond_angstrom": 2.111}}, "largest_force_left_ev_angstrom": 0.053, "structure_from_learned_potential": {"lattice_angstrom": [[10.942, 0.0, 0.0], [0.0, 10.942, 0.0], [0.0, 0.0, 10.942]], "sites_fractional": [["O", 0.9556, 0.4094, 0.935], ["Sc", 0.5081, 0.3909, 0.6206], ["Sc", 0.5116, 0.6847, 0.7756], ["Sc", 0.6176, 0.5081, 0.0861], ["O", 0.6561, 0.6184, 0.9171], ["O", 0.2438, 0.2674, 0.9774], ["O", 0.7871, 0.4764, 0.4183], ["Sc", 0.2062, 0.2754, 0.6004], ["Er", 0.0623, 0.9645, 0.7825], ["Sc", 0.0348, 0.7264, 0.5811], ["O", 0.2188, 0.247, 0.2464], ["O", 0.0618, 0.7115, 0.3882], ["Sc", 0.8942, 0.8652, 0.0888], ["Sc", 0.5751, 0.2775, 0.886], ["O", 0.2126, 0.9249, 0.3803], ["O", 0.552, 0.521, 0.4936], ["O", 0.9131, 0.8433, 0.6644], ["O", 0.6705, 0.1356, 0.8235], ["Sc", 0.1641, 0.5607, 0.3578], ["O", 0.1923, 0.001, 0.9344], ["Sc", 0.0943, 0.9991, 0.4931], ["Er", 0.8611, 0.0932, 0.2853], ["O", 0.9076, 0.2531, 0.4549], ["O", 0.7797, 0.0271, 0.0903], ["O", 0.259, 0.7789, 0.1248], ["Sc", 0.0673, 0.2974, 0.3435], ["O", 0.6556, 0.0293, 0.6017], ["Sc", 0.3177, 0.4171, 0.8795], ["O", 0.2179, 0.5538, 0.957], ["Sc", 0.8089, 0.7659, 0.7985], ["O", 0.3448, 0.37, 0.5496], ["O", 0.4972, 0.2172, 0.0384], ["Sc", 0.9324, 0.4304, 0.5272], ["O", 0.8976, 0.605, 0.5739], ["O", 0.7116, 0.3666, 0.9767], ["O", 0.9246, 0.9768, 0.4384], ["O", 0.9142, 0.8953, 0.9085], ["Sc", 0.6041, 0.7781, 0.0161], ["O", 0.6697, 0.9898, 0.344], ["O", 0.1647, 0.3984, 0.7567], ["O", 0.9026, 0.6231, 0.8443], ["Sc", 0.2597, 0.533, 0.6229], ["Sc", 0.5544, 0.0966, 0.4525], ["O", 0.5221, 0.9082, 0.1256], ["Sc", 0.8612, 0.3364, 0.0919], ["O", 0.7464, 0.7707, 0.1452], ["Er", 0.3824, 0.3282, 0.1636], ["O", 0.2848, 0.0277, 0.1616], ["O", 0.1216, 0.4269, 0.5041], ["Er", 0.5934, 0.0946, 0.1513], ["O", 0.4693, 0.1708, 0.2986], ["O", 0.1555, 0.8839, 0.6181], ["Sc", 0.6075, 0.8166, 0.2748], ["O", 0.9972, 0.7319, 0.1518], ["O", 0.0181, 0.4707, 0.2978], ["O", 0.4312, 0.0145, 0.8797], ["O", 0.6147, 0.2651, 0.5078], ["O", 0.4175, 0.2781, 0.7803], ["O", 0.6578, 0.3823, 0.735], ["Sc", 0.3445, 0.9148, 0.029], ["O", 0.4336, 0.7466, 0.9393], ["O", 0.3981, 0.0245, 0.4946], ["O", 0.5278, 0.6601, 0.1676], ["O", 0.6677, 0.8779, 0.8678], ["O", 0.7386, 0.7343, 0.3957], ["Sc", 0.6688, 0.3606, 0.3483], ["Sc", 0.3525, 0.8438, 0.5165], ["Sc", 0.5545, 0.9714, 0.7585], ["Sc", 0.4498, 0.5915, 0.3493], ["O", 0.9775, 0.2329, 0.1999], ["Er", 0.7664, 0.2116, 0.6453], ["Sc", 0.7924, 0.4723, 0.843], ["O", 0.4513, 0.8294, 0.6764], ["Er", 0.7723, 0.8897, 0.5225], ["O", 0.4448, 0.4612, 0.0093], ["Sc", 0.3447, 0.6294, 0.0696], ["O", 0.4767, 0.774, 0.3939], ["O", 0.6784, 0.7172, 0.6705], ["Er", 0.1227, 0.1326, 0.0908], ["Sc", 0.3045, 0.14, 0.8573], ["O", 0.0131, 0.9768, 0.187], ["Sc", 0.0697, 0.5465, 0.8548], ["O", 0.9558, 0.1712, 0.9651], ["O", 0.8991, 0.3623, 0.701], ["O", 0.1608, 0.1482, 0.7325], ["O", 0.3045, 0.5324, 0.2394], ["O", 0.7292, 0.2374, 0.227], ["O", 0.1624, 0.1648, 0.4596], ["Sc", 0.7122, 0.6079, 0.5255], ["O", 0.7839, 0.4867, 0.1653], ["O", 0.9143, 0.107, 0.7425], ["O", 0.2945, 0.6375, 0.4777], ["Sc", 0.1271, 0.8346, 0.2369], ["Sc", 0.0146, 0.2653, 0.8175], ["Er", 0.8794, 0.6245, 0.2725], ["O", 0.4107, 0.5343, 0.7343], ["Sc", 0.3017, 0.0919, 0.3323], ["O", 0.1328, 0.638, 0.7031], ["O", 0.5364, 0.4341, 0.2498], ["Sc", 0.8176, 0.0597, 0.9097]]}, "structure_after_r2scan": {"lattice_angstrom": [[10.758, 0.127, 0.036], [0.127, 11.082, -0.067], [0.036, -0.067, 10.681]], "sites_fractional": [["O", 0.967, 0.4131, 0.9374], ["Sc", 0.5094, 0.3922, 0.6264], ["Sc", 0.5013, 0.6778, 0.7681], ["Sc", 0.6125, 0.4966, 0.1069], ["O", 0.6667, 0.6247, 0.8926], ["O", 0.2209, 0.2618, 0.9476], ["O", 0.7822, 0.5054, 0.445], ["Sc", 0.2064, 0.2827, 0.5839], ["Er", 0.0671, 0.9796, 0.7868], ["Sc", 0.0676, 0.7393, 0.5742], ["O", 0.2139, 0.2445, 0.2316], ["O", 0.9896, 0.6265, 0.451], ["Sc", 0.9349, 0.7977, 0.0655], ["Sc", 0.5911, 0.2755, 0.892], ["O", 0.1994, 0.9311, 0.3889], ["O", 0.5331, 0.5579, 0.5353], ["O", 0.9142, 0.815, 0.6452], ["O", 0.7042, 0.1486, 0.824], ["Sc", 0.1314, 0.574, 0.3255], ["O", 0.2148, 0.0036, 0.9215], ["Sc", 0.0644, 0.0232, 0.5113], ["Er", 0.8579, 0.0708, 0.248], ["O", 0.8866, 0.2905, 0.4459], ["O", 0.76, 0.0281, 0.0844], ["O", 0.2587, 0.7812, 0.098], ["Sc", 0.0526, 0.3015, 0.3336], ["O", 0.6527, 0.0356, 0.6024], ["Sc", 0.3201, 0.4125, 0.8789], ["O", 0.221, 0.5498, 0.9641], ["Sc", 0.821, 0.7507, 0.7939], ["O", 0.3479, 0.3786, 0.5355], ["O", 0.4876, 0.2216, 0.0408], ["Sc", 0.9306, 0.4579, 0.5492], ["O", 0.8348, 0.5787, 0.6857], ["O", 0.7198, 0.3774, 0.9898], ["O", 0.932, 0.9653, 0.4017], ["O", 0.9318, 0.8853, 0.895], ["Sc", 0.6227, 0.7721, 0.0138], ["O", 0.6602, 0.9892, 0.3426], ["O", 0.172, 0.4045, 0.7423], ["O", 0.9266, 0.659, 0.9336], ["Sc", 0.2533, 0.5335, 0.6151], ["Sc", 0.553, 0.1072, 0.4534], ["O", 0.5255, 0.9043, 0.1222], ["Sc", 0.8866, 0.369, 0.104], ["O", 0.7695, 0.7623, 0.146], ["Er", 0.3854, 0.3331, 0.1846], ["O", 0.273, 0.0115, 0.1644], ["O", 0.1135, 0.4212, 0.4833], ["Er", 0.5805, 0.0933, 0.1537], ["O", 0.4544, 0.1727, 0.2996], ["O", 0.1577, 0.8957, 0.6202], ["Sc", 0.6, 0.8205, 0.282], ["O", 0.0354, 0.7151, 0.2174], ["O", 0.0116, 0.4592, 0.2421], ["O", 0.4548, 0.0141, 0.8701], ["O", 0.619, 0.2728, 0.5125], ["O", 0.4295, 0.2806, 0.7773], ["O", 0.6597, 0.3811, 0.7424], ["Sc", 0.3592, 0.9103, 0.012], ["O", 0.4463, 0.7449, 0.9367], ["O", 0.3933, 0.0341, 0.4978], ["O", 0.5363, 0.658, 0.1716], ["O", 0.6912, 0.8824, 0.8782], ["O", 0.7305, 0.747, 0.4084], ["Sc", 0.705, 0.3569, 0.3587], ["Sc", 0.3358, 0.8592, 0.5189], ["Sc", 0.5667, 0.9393, 0.7413], ["Sc", 0.4433, 0.5937, 0.3606], ["O", 0.9697, 0.2194, 0.18], ["Er", 0.7808, 0.2092, 0.64], ["Sc", 0.7904, 0.471, 0.8345], ["O", 0.4274, 0.8224, 0.68], ["Er", 0.7864, 0.9077, 0.5221], ["O", 0.4458, 0.4576, 0.0195], ["Sc", 0.3508, 0.6288, 0.0705], ["O", 0.4572, 0.7755, 0.3883], ["O", 0.6629, 0.7726, 0.6708], ["Er", 0.1276, 0.1263, 0.0739], ["Sc", 0.3208, 0.1366, 0.838], ["O", 0.0145, 0.9605, 0.1393], ["Sc", 0.0688, 0.5586, 0.8703], ["O", 0.9818, 0.1327, 0.9112], ["O", 0.9148, 0.343, 0.7048], ["O", 0.1719, 0.1523, 0.7143], ["O", 0.3036, 0.5382, 0.2429], ["O", 0.7159, 0.2173, 0.2445], ["O", 0.1443, 0.1713, 0.4479], ["Sc", 0.699, 0.6317, 0.5522], ["O", 0.7711, 0.4777, 0.2024], ["O", 0.9269, 0.0632, 0.6447], ["O", 0.247, 0.6596, 0.4766], ["Sc", 0.1522, 0.8682, 0.2226], ["Sc", 0.0484, 0.278, 0.825], ["Er", 0.8576, 0.6293, 0.2931], ["O", 0.3968, 0.53, 0.743], ["Sc", 0.2894, 0.0934, 0.3349], ["O", 0.1193, 0.6341, 0.7078], ["O", 0.5374, 0.4344, 0.277], ["Sc", 0.8133, 0.0331, 0.9154]]}, "run_times": ["r²SCAN and HSE06 on the channel's crystal in our DFT code (8 atoms): 26 s on 16 vCPUs (Intel Xeon).", "melt and quench of the insulator on the channel with PET-MAD, 10 runs (219 atoms): 713 to 1,562 s each on 16 vCPUs (AMD EPYC, Intel Xeon).", "r²SCAN relaxation of the stack in our DFT code, 10 runs (219 atoms): 120 to 293 s each on 16 vCPUs (AMD EPYC, Intel Xeon).", "melt, quench and vibrations of the glass with PET-MAD, on its energy's gradient, 6 runs (100 atoms): 2,928 to 3,114 s each on 4 vCPUs (AMD EPYC).", "r²SCAN relaxation of the glass in our DFT code, 6 runs (100 atoms): 92 to 384 s each on 16 vCPUs (AMD EPYC, Intel Xeon).", "levels of the glass in our DFT code, once with HSE06 and twice with dielectric-dependent PBE0, 6 runs (100 atoms): 246 to 426 s each on 16 vCPUs (AMD EPYC)."]}